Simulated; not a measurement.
{"formula": "NaTlMoCl6", "space_group": "P-31c", "property": "band gap", "method": {"name": "HSE06, without phonons or spin–orbit coupling", "program": "dft", "known_error": "In our one test on a magnet of a 4d or 5d metal HSE06's gap was about 2 eV wider than the measured one, and in 44 magnetic insulators of 3d metals it missed by 0.7 eV on average."}, "notes": ["Spin–orbit coupling, which is left out, may narrow this gap.", "In our tests on 202 insulators with thallium, it took 0.15 eV off the gap in the median, and up to 1.0.", "An atomic sphere holds only a third to three quarters of a 4d or 5d ion's spin.", "The remaining notes are on the crystal's structure and ground state.", "r²SCAN+U+rVV10 can choose the wrong magnetic order, or give one to a crystal that really has none."], "caution": "Some of these results are doubtful; see the notes after them.", "structure": {"cell": {"a": 6.83, "c": 12.947}, "sites": [["Na", "2c", "1/3", "2/3", 0.25], ["Tl", "2b", 0, 0, 0], ["Mo", "2d", "2/3", "1/3", 0.25], ["Cl", "12i", 0.0403, 0.3877, 0.6423]], "relaxed_in": "r²SCAN+U+rVV10 (U = 2.7 eV on Mo)", "starting_structure": "a calculated one from the Alexandria database"}, "values": {"band_gap_eV": 1.39, "gap_type": "indirect", "valence_top_at": "K", "conduction_bottom_at": "Γ", "least_direct_gap_eV": 1.52, "least_direct_gap_at": "K", "band_gap_with_spin_orbit_eV": null, "sizes_of_the_largest_moments_within_atomic_spheres_μB": {"Mo": 1.39}}, "ground_state": {"method": "r²SCAN+U+rVV10", "program": "dft", "energy_above_hull_meV_per_atom": 73, "band_gap_eV": 1.0, "band_gap_with_spin_orbit_eV": 0.97, "magnetic_order": "antiferromagnetic"}, "notes_on_the_results": {"notes": ["Those differ slightly, which adds to the error of any difference between the runs, and can by itself fail a check.", "HSE06's state is the lower of two that were found with the d or f orbitals filled differently, by 38 meV per atom.", "HSE06 with spin–orbit coupling isn't set up here for magnets. The change that the coupling makes in r²SCAN+U+rVV10 would leave a gap of 1.36 eV, but what it does to this partly filled shell there needn't hold in HSE06.", "The remaining notes are on the crystal's structure and ground state.", "The gap in r²SCAN+U+rVV10 may be too narrow, but a U on Mo or W can also open a gap in a crystal that is really a metal."]}, "run_times": {"this_property": ["HSE06 single point with band energies (18 atoms, 18 k-points, bands at 2 k-points, spin-polarised): 7.6 min on 16 vCPUs (Intel Xeon).", "PBEsol+U single point (18 atoms, 12 k-points, spin-polarised): 32 s on 4 vCPUs (Intel Xeon).", "PBEsol+U search for the lowest filling of the orbitals (18 atoms, 12 k-points, spin-polarised, light settings): 1.9 min on 4 vCPUs (Intel Xeon).", "PBEsol+U single point (18 atoms, 12 k-points, spin-polarised): 19 s on 4 vCPUs (Intel Xeon).", "HSE06 single point with band energies (18 atoms, 18 k-points, bands at 2 k-points, spin-polarised): 91 s on 32 vCPUs (Intel Xeon).", "Together these used 3.0 vCPU-hours."]}}